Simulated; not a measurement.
{"formula": "Sc5TiZn6", "space_group": "Cmmm", "property": "surface energy and work function", "of": {"face": "(0 1 0)", "termination": "Sc2Zn2, with ScTiZn2 at 2.31 Å beneath it as cut"}, "method": {"name": "r²SCAN on a slab", "program": "dft", "known_error": "In our r²SCAN tests on four faces of Fe and Ni, work functions were 0.25 to 1.0 eV too low, and Fe's mean surface energy matched measurement; other magnets' are untested."}, "notes": ["The slab was started in the crystal's magnetic order, and no other was tried at the face.", "The surface stress is rough: in our test on one face of a metal, it went from 0.8 to 1.9 N/m with the mesh and the thickness.", "The moments are sizes, for each element's outermost atoms, however deep those lie. Each is within a sphere whose radius is about 0.4 of its atom's shortest bond, so a change in that bond at the face changes the value by that alone.", "The cut breaks 26.0 Sc–Zn (2.88 to 2.91 Å), 13.0 Sc–Sc (3.25 to 3.38 Å) and 6.5 Zn–Zn (3.34 Å) bonds per nm², for the two new faces together.", "The slab is bare and stoichiometric. A learned potential (PET-OMat) chose its cut and starting positions, from which r²SCAN relaxed it. A reconstruction may have been missed, and no other thickness was tried.", "The remaining notes are on the crystal's structure and ground state.", "r²SCAN can give a metal moments that are too large, or that the real one lacks, and can choose the wrong order."], "values": {"surface_energy_J_per_m2": 1.41, "work_function_eV": 3.77, "tensile_surface_stress_averaged_over_directions_N_per_m": 1.2, "outer_atoms_move_out_from_slab_middle_A": {"Zn": -0.14, "Sc": {"least": -0.02, "greatest": 0.1}}, "moment_within_spheres_of_topmost_atoms_μB": {"Ti": 1.17}, "their_moment_within_spheres_in_the_crystal_μB": {"Ti": 1.13}}, "structure": {"cell": {"a": 4.667, "b": 13.994, "c": 6.603}, "sites": [["Sc", "2a", 0, 0, 0], ["Sc", "4i", 0, 0.3307, 0], ["Sc", "4j", 0, 0.3376, 0.5], ["Ti", "2d", 0, 0, 0.5], ["Zn", "4l", 0, 0.5, 0.2478], ["Zn", "8n", 0, 0.1645, 0.2567]], "relaxed_in": "r²SCAN", "starting_structure": "a calculated one from the Alexandria database", "slab": {"atoms": 48, "thickness_A": 14.0, "surface_cell": {"a": 6.6, "b": 9.33, "gamma": 90.0}}}, "ground_state": {"method": "r²SCAN", "program": "dft", "energy_above_hull_meV_per_atom": 15, "magnetic_order": "antiferromagnetic"}, "run_times": {"this_property": ["The learned potential PET-OMat, first guess at the structure, which DFT may not use (24 atoms): 10 s on 4 vCPUs (AMD EPYC).", "The learned potential PET-OMat, screening and relaxations of candidate slabs, 4 runs: from 13 s (at most 96 atoms) to 3.0 min (at most 96 atoms, 13 faces) on 16 vCPUs (AMD EPYC), summing to 5.3 min.", "r²SCAN relaxation in a fixed cell, 2 runs (48 atoms, spin-polarised, cell with vacuum, 5 steps): 2.4 min (24 k-points) and 4.0 min (20 k-points) on 16 vCPUs (Intel Xeon).", "r²SCAN relaxation in a fixed cell (120 atoms, 12 k-points, spin-polarised, cell with vacuum, 4 steps): 11 min on 32 vCPUs (Intel Xeon).", "r²SCAN single point, 6 runs (spin-polarised): from 53 s (24 atoms, 480 k-points) to 19 min (120 atoms, 18 k-points, cell with vacuum) on 16 vCPUs, summing to 36 min.", "Together these used 19 vCPU-hours.", "These runs were for 3 cuts of its faces together."]}}